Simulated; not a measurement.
{"formula": "Ba2Cu2FeF11", "space_group": "P3_2", "property": "magnetic ground state among collinear orders", "method": {"name": "r²SCAN+U (U = 3 eV on Cu and 2.5 eV on Fe)", "program": "dft", "known_error": "On oxides and halides with a U in our tests, it told rightly whether a magnet has a net moment or is an antiferromagnet in 158 of 184, missed measured ordered moments by 0.3 μB on average, and gave an order to 10 of 11 that really have none. Its competing phases and elements may have used any of our builds. Put on one zero, their energies agreed within 0.13 meV per atom in nine of ten, but about one magnetic run in fifty ended in another state."}, "notes": ["The moments are spins alone, and a site's is that within a sphere whose radius is about 0.4 of its atom's shortest bond.", "A label such as Cu1 counts that element's sites, in the structure's order.", "In our tests on five chlorides and bromides, the gap in r²SCAN with a U was up to 1.5 eV too narrow. We have tested no fluoride, whose gap may be several eV too narrow.", "Where Cu is beyond divalent, the gap and the moments can be false: r²SCAN with a U gave both to LaCuO₃, whose films are paramagnetic metals (Wang et al., arXiv:2504.07369, 2025)."], "caution": "Some of these results are doubtful; see the notes after them.", "structure": {"cell": {"a": 7.421, "c": 14.041}, "sites": [["Ba", "3a", -0.0019, 0.1656, 0], ["Ba", "3a", 0.5233, 0.2088, 0.8075], ["Cu", "3a", 0.0952, 0.4564, 0.755], ["Cu", "3a", 0.3275, 0.3102, 0.5853], ["Fe", "3a", 0.1681, 0.5088, 0.2689], ["F", "3a", 0.0309, 0.3929, 0.1523], ["F", "3a", 0.0481, 0.176, 0.5454], ["F", "3a", 0.0594, 0.6068, 0.593], ["F", "3a", 0.0819, 0.746, 0.05], ["F", "3a", 0.2011, 0.5386, 0.9031], ["F", "3a", 0.2442, 0.006, 0.6599], ["F", "3a", 0.2646, 0.5918, 0.401], ["F", "3a", 0.3044, 0.1159, 0.1272], ["F", "3a", 0.4163, 0.3722, 0.9636], ["F", "3a", 0.4275, 0.3473, 0.4523], ["F", "3a", 0.5908, 0.1949, 0.2946]], "relaxed_in": "r²SCAN+U (U = 3 eV on Cu and 2.5 eV on Fe)", "starting_structure": "a guess, made by putting other elements into another crystal's structure, and relaxing or resizing it with learned potentials"}, "values": {"magnetic_order": "antiferromagnetic", "kind_of_order_is_decided_in_this_method": false, "net_moment_μB_per_formula_unit": 0.0, "site_moments_μB": {"Cu1": [0.79, -0.79], "Cu2": [0.79, -0.79], "Fe": [4.04, -4.04], "F1": [0.11, -0.11], "F2": [0.05, -0.05], "F3": [0.1, -0.1], "F5": [0.08, -0.08], "F6": [0.08, -0.08], "F7": [0.03, -0.03], "F8": [0.06, -0.06], "F9": [0.09, -0.09], "F10": [0.08, -0.08], "F11": [0.05, -0.05]}, "list_of_orders": [{"order": "the ground state's order (spins opposed in none of the Cu1–Cu2 pairs at 3.15 Å, all of the Cu1–Fe pairs at 3.25 Å, none of the Cu2–Fe pairs at 3.61 Å and none at 3.83 Å)", "energy_meV_per_magnetic_atom": -4.4}, {"order": "spins opposed in none of the Cu1–Cu2 pairs at 3.15 Å, all of the Cu1–Fe pairs at 3.25 Å, 2/3 of the Cu2–Fe pairs at 3.61 Å and none at 3.83 Å", "energy_meV_per_magnetic_atom": -4.3}, {"order": "spins opposed in 1/3 of the Cu1–Cu2 pairs at 3.15 Å, all of the Cu1–Fe pairs at 3.25 Å, 1/3 of the Cu2–Fe pairs at 3.61 Å and 1/3 at 3.83 Å", "energy_meV_per_magnetic_atom": -3.3}, {"order": "Cu opposed to Fe (spins opposed in none of the Cu1–Cu2 pairs at 3.15 Å, all of the Cu1–Fe pairs at 3.25 Å, all of the Cu2–Fe pairs at 3.61 Å and all at 3.83 Å)", "energy_meV_per_magnetic_atom": -1.2}, {"order": "parallel spins", "energy_meV_per_magnetic_atom": 0}, {"order": "spins opposed in all of the Cu1–Cu2 pairs at 3.15 Å, none of the Cu1–Fe pairs at 3.25 Å, none of the Cu2–Fe pairs at 3.61 Å and none at 3.83 Å", "energy_meV_per_magnetic_atom": 0.5}]}, "ground_state": {"method": "r²SCAN+U", "program": "dft", "energy_above_hull_meV_per_atom": 2}, "notes_on_the_results": {"notes": ["By their coarse meshes of k-points, the list's energies can be several meV off.", "The magnetic order is undecided, since the lowest states are too close to rank with confidence. One of them has a net moment of 2.3 μB per formula unit, and the values are for another. Spins are parallel out to 3.14 Å, and opposed in all of the Cu1–Fe pairs at 3.26 Å and in all of the Cu1–Cu2 pairs at 3.42 Å. The spins form (001) layers 2.3 to 2.4 Å apart, two up and two down.", "This is the lowest state found from 17 collinear starts. The list's distances and energies, per Cu or Fe atom, are from rougher runs with fewer k-points, on the structure relaxed from parallel spins. With the two compared states relaxed and with the full k-points, this state lies 4.7 meV per Cu or Fe atom below parallel spins. The list leaves out further states, from −2.9 up.", "The electrons with a U may settle in several states, and this is the lowest that a search found in this cell."]}}